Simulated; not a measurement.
{"series": "Scattering at Al3Hf(112), with about 8 annealed adsorbed atoms on each nm²", "what_changes": "the element", "about": "These values are gathered from the members' own records, and the series may have further members that aren't given here. A pair of members is compared in the methods that have both. The methods disagree on it if two put it in opposite orders, each by more than any stated margin, and it's otherwise too close to tell if one is within that margin. Signs are counted likewise. A percentage is null where the mean size is within the margin. Agreement between methods doesn't show that they're right.", "quantities": [{"quantity": "drift_lost", "methods_and_checks": ["Plane-wave PAW DFT in the DFT code gave the probabilities with which the face reflects each Bloch state at the Fermi level of a half-infinite crystal into each other one. Boltzmann's equation then gave what that costs a current along the face, with the crystal's own band velocities and one mean free path for all states. Nothing is fitted. Structures were relaxed in r²SCAN (with rVV10 under a sheet), in cells about 1 nm wide, but for steps and ordered layers. A learned potential first relaxed any defects and roughness, and annealed or melted any cover that was laid at random, which may have ordered. All methods share those structures. Faces and their endings were chosen by their geometry, and not by their energies. drift_lost is 0 for a face that keeps every electron's velocity along it, and 1 for a diffuse one, and it passes 1 where electrons are turned back. One minus it is the specularity that gives a thick film the same resistivity under Fuchs' boundary condition on this crystal's own Fermi surface. That isn't the one that the free-electron formula would fit, nor the share that keeps its wavevector. The added resistivity times the thickness is for one such face on a film that is much thicker than the mean free path, and doesn't depend on that path. Both are means over the current's directions in the face, unless one is named. A point defect's cross-section is the rise in drift_lost over the flat bare face's, times the area for each defect. The atoms are frozen. Left out are roughness on scales beyond the cell, any conduction by surface states or by a covering layer itself, collisions while an electron lingers at the face, and a thin film's own quantised bands. This method missed its lab check. The main method differed from 14 measured rises in resistivity of thin single-crystal films, of 6 elemental metals, by a factor of 1.8 on average (all too low), with a guessed roughness or cover and the other face diffuse. In the one magnet it was over fourfold too low. It differed from 12 measured effects of covering or roughening a face by a factor of 2.0 on average, and on differences between one metal's covers did hardly better than predicting none. Nearly all of those measurements are from one laboratory. No compound has a firm check. Earlier calculations of scattering at faces missed too. For adsorbates in eight small cells, a cutoff of 570 eV, a thicker slab and a denser self-consistent mesh each moved drift_lost by at most 1.5%, four times the summed k-points by at most 3% (but one bare face's by 7%), and a deeper and finer relaxation by at most 6%. Cells 1.5 times as wide moved it by at most 3% for four rough faces and by +13% for an oxidised one, and raised four lone adsorbates' cross-sections by 0 to 23%. A smearing of 0.2 eV can itself change a face's reflections. Quantum wave packets, in tight-binding models fitted to DFT, were run on wide unrelaxed films 4 to 10 nm thick, with a lifetime of 15 fs. Their rise over the bulk's resistivity was the following multiple of this model's for the same finite film: 1.07 to 1.4 for rough Cu(111) and Cu(100), 1.4 to 1.6 for rough Rh(111), 1.6 to 2.4 for rough Mo(100), 0.8 to 0.9 for flat Cu(111), 1.2 to 1.3 for flat Rh(111), and 1.6 to 1.9 for flat Mo(100). On flat Cu(100) they gave a rise of 2 to 4%, where this model gives under 0.5%."], "members": [{"member": "flat and bare", "r²SCAN": 0.705, "PBEsol": 0.713, "LAK": 0.717, "PBEsol+SOC": 0.718}, {"member": "about 8 O atoms on each nm², laid at random and annealed", "r²SCAN": 0.926, "PBEsol": 0.925, "LAK": 0.931, "PBEsol+SOC": 0.928}], "agreement": {"margin": 0.02, "all methods": {"on_each_member's_sign": {"agree": 2, "disagree": 0}, "on_each_pair's_order": {"agree": 1, "disagree": 0}}, "PBEsol against r²SCAN": {"on_each_member's_sign": {"agree": 2, "disagree": 0}, "on_each_pair's_order": {"agree": 1, "disagree": 0}, "mean_difference": 0.0035, "mean_absolute_difference_as_percent_of_the_mean_size": 0.6, "mean_absolute_difference_in_changes_between_members_as_percent_of_their_mean_size": 4.1}, "LAK against r²SCAN": {"on_each_member's_sign": {"agree": 2, "disagree": 0}, "on_each_pair's_order": {"agree": 1, "disagree": 0}, "mean_difference": 0.0085, "mean_absolute_difference_as_percent_of_the_mean_size": 1.0, "mean_absolute_difference_in_changes_between_members_as_percent_of_their_mean_size": 3.2}, "PBEsol+SOC against r²SCAN": {"on_each_member's_sign": {"agree": 2, "disagree": 0}, "on_each_pair's_order": {"agree": 1, "disagree": 0}, "mean_difference": 0.0075, "mean_absolute_difference_as_percent_of_the_mean_size": 0.9, "mean_absolute_difference_in_changes_between_members_as_percent_of_their_mean_size": 5.0}}}]}